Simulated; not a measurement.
{"formula": "YNbO4", "space_group": "I4_1/a", "property": "core-level shift in X-ray photoemission", "of": {"line": "O 1s", "reference": "IrO₂, in space group 136"}, "method": {"name": "r²SCAN without spin–orbit coupling, with a core electron taken out of one atom in a supercell of 96 atoms, and the valence electrons relaxed (ΔSCF). Our own script subtracts the reference crystal's result", "program": "VASP 6.6.1, with our DFT code and pydefect 0.10.1 for a charged supercell's images", "known_error": "In our tests on 16 lines of oxides with a gap, 11 shifts were 0.4 to 1.5 eV above the measured ones, by 1.1 on average, and the others, which were Ti's and those of the narrow-gap Bi₂O₂Se, were up to 0.8 below them."}, "notes": ["The hole leaves the supercell charged. The screening part includes a correction of +0.44 eV for its periodic images, with the electrons' permittivity of 4.2 to 4.5 that our DFT code gives in r²SCAN.", "Counted from the valence band's top, as the known error's measurements of such crystals are too, a shift tells as much of that top as of the atom's charge. Counted from the Fermi level, as most spectra are, the line would lie higher by up to that top's real distance from the conduction band. The top is r²SCAN's, whose error differs between kinds of state, so a small shift between two crystals with unlike tops may be the functional's.", "A positive shift is a higher binding energy than the reference's. The initial-state part is from the level's depth in the ground state, and the screening part is positive where the hole is screened less well than in the reference. Satellites, vibrations and surfaces are left out.", "The level's depth is from the crystal's own cell, and the screening part from two runs of the supercell with the same settings, with the hole and without. There the hole's atom is a species of its own, and the others may have softer PAW files.", "The reference was calculated at its measured structure.", "The remaining notes are on the crystal's structure and ground state.", "A measured crystal that otherwise matches it is reported with a distortion to a lower symmetry, which the calculated one lacks.", "In a wide-gap oxide of Ti, V, Nb, Ta, Mo or W, the gap in r²SCAN is typically 0 to 15% below the measured edge of absorption, by our tests."], "values": {"binding_energy_from_the_valence_band_top_eV": 527.81, "binding_energy_shift_eV": -2.19, "initial_state_part_eV": -3.63, "screening_part_eV": 1.44, "counted_from": "the valence band's top", "reference_counted_from": "the Fermi level"}, "structure": {"origin_choice": 2, "cell": {"a": 5.198, "c": 10.983}, "sites": [["Y", "4a", 0, 0.25, 0.125], ["Nb", "4b", 0, 0.25, 0.625], ["O", "16f", 0.1774, 0, 0.2853]], "relaxed_in": "r²SCAN", "starting_structure": "a calculated one from the Materials Project"}, "ground_state": {"method": "r²SCAN", "program": "our DFT code", "energy_above_hull_meV_per_atom": 0, "magnetic_order": "none"}, "run_times": {"this_property": ["Our DFT code, r²SCAN DFPT permittivity and Born charges with their ground state (12 atoms, 75 k-points, 75-point k-mesh for the density and further k-points of its own for the field's response): 4 s on 16 vCPUs (AMD EPYC).", "pydefect, image-charge correction: 2 s on 4 vCPUs (Intel Xeon).", "Its runs, timed or not, include those on its reference."]}}